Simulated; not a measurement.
{"series": "Ions by the loss of L from BMe3L (L neutral), in the gas", "what_changes": "the ligand L", "about": "These values are gathered from the members' own records, and the series may have further members that aren't given here. A pair of members is compared in the methods that have both. The methods disagree on it if two put it in opposite orders, each by more than any stated margin, and it's otherwise too close to tell if one is within that margin. Signs are counted likewise. A percentage is null where the mean size is within the margin. Agreement between methods doesn't show that they're right.", "quantities": [{"quantity": "the threshold at 0 K of dissociative ionisation, in eV", "methods_and_checks": ["A threshold is the least energy that an electron has to bring for the parts at rest, with no barrier or resonance calculated, and a negative one means that the step gives out energy. Single points in PySCF, in a triple-zeta basis with diffuse functions (quadruple zeta for CCSD(T)), on ωB97X-D3(BJ) structures, with a shared spin–orbit shift and, unless the value is vertical, zero-point energy. A member may never have been made. Each ion has the lowest form that any start reached. Other isomers weren't searched for, and may lie lower. The check that follows covers only the members that are marked as within it. On 16 measured thresholds of dissociative ionisation (of halomethanes, three hydrides and three carbonyls), ωB97M-V is off by a mean of 0.25 eV (2.1%), which passes the limit of 3% that was set beforehand, as do its trends."], "members": [{"member": "e⁻ + BMe3(PH3) → BMe3⁺ + PH3 + 2 e⁻ (L = PH3, phosphine)", "ωB97M-V": 9.77, "PBE0-D3(BJ)": 9.76, "r²SCAN-D4": 9.55, "B2GP-PLYP-D3(BJ)": 9.86, "CCSD(T)": 10.01}, {"member": "e⁻ + BMe3(PMe3) → BMe3⁺ + PMe3 + 2 e⁻ (L = PMe3, trimethylphosphine)", "ωB97M-V": 10.45, "PBE0-D3(BJ)": 10.44, "r²SCAN-D4": 10.22, "B2GP-PLYP-D3(BJ)": 10.53, "CCSD(T)": 10.69}, {"member": "e⁻ + BMe3(AsH3) → BMe3⁺ + AsH3 + 2 e⁻ (L = AsH3, arsine)", "note": "BMe3(AsH3) has its AsH3 only loosely held, 3.4 Å from B at the nearest, with no true bond.", "ωB97M-V": 9.84, "PBE0-D3(BJ)": 9.67, "r²SCAN-D4": 9.51, "B2GP-PLYP-D3(BJ)": 9.86, "CCSD(T)": 10.0}, {"member": "e⁻ + BMe3(NH3) → BMe3⁺ + NH3 + 2 e⁻ (L = NH3, ammine)", "ωB97M-V": 10.3, "PBE0-D3(BJ)": 10.18, "r²SCAN-D4": 9.99, "B2GP-PLYP-D3(BJ)": 10.3, "CCSD(T)": 10.52}, {"member": "e⁻ + BMe3(NHMe2) → BMe3⁺ + HNMe2 + 2 e⁻ (L = NHMe2, dimethylamine)", "ωB97M-V": 10.52, "PBE0-D3(BJ)": 10.35, "r²SCAN-D4": 10.18, "B2GP-PLYP-D3(BJ)": 10.52, "CCSD(T)": 10.79}, {"member": "e⁻ + BMe3(NMe3) → BMe3⁺ + NMe3 + 2 e⁻ (L = NMe3, trimethylamine)", "ωB97M-V": 10.45, "PBE0-D3(BJ)": 10.22, "r²SCAN-D4": 10.07, "B2GP-PLYP-D3(BJ)": 10.43, "CCSD(T)": 10.73}, {"member": "e⁻ + BMe3(NCMe) → BMe3⁺ + MeCN + 2 e⁻ (L = NCMe, acetonitrile)", "ωB97M-V": 9.88, "PBE0-D3(BJ)": 9.81, "r²SCAN-D4": 9.65, "B2GP-PLYP-D3(BJ)": 9.93, "CCSD(T)": 10.11}, {"member": "e⁻ + BMe3(OH2) → BMe3⁺ + H2O + 2 e⁻ (L = OH2, aqua)", "ωB97M-V": 9.84, "PBE0-D3(BJ)": 9.65, "r²SCAN-D4": 9.53, "B2GP-PLYP-D3(BJ)": 9.81, "CCSD(T)": 10.01}, {"member": "e⁻ + BMe3(OMe2) → BMe3⁺ + Me2O + 2 e⁻ (L = OMe2, dimethyl ether)", "ωB97M-V": 9.97, "PBE0-D3(BJ)": 9.73, "r²SCAN-D4": 9.62, "B2GP-PLYP-D3(BJ)": 9.96, "CCSD(T)": 10.19}, {"member": "e⁻ + BMe3(thf) → BMe3⁺ + THF + 2 e⁻ (L = thf, tetrahydrofuran)", "ωB97M-V": 10.09, "PBE0-D3(BJ)": 9.85, "r²SCAN-D4": 9.73, "B2GP-PLYP-D3(BJ)": 10.08, "CCSD(T)": 10.31}, {"member": "e⁻ + BMe3(SMe2) → BMe3⁺ + Me2S + 2 e⁻ (L = SMe2, dimethyl sulfide)", "ωB97M-V": 10.06, "PBE0-D3(BJ)": 9.98, "r²SCAN-D4": 9.8, "B2GP-PLYP-D3(BJ)": 10.09, "CCSD(T)": 10.28}], "agreement": {"margin": 0.05, "all methods": {"on_each_member's_sign": {"agree": 11, "disagree": 0}, "on_each_pair's_order": {"agree": 42, "disagree": 4, "too_close_to_tell": 9}}, "PBE0-D3(BJ) against ωB97M-V": {"on_each_member's_sign": {"agree": 11, "disagree": 0}, "on_each_pair's_order": {"agree": 42, "disagree": 4, "too_close_to_tell": 9}, "mean_difference": -0.139, "mean_absolute_difference_as_percent_of_the_mean_size": 1.4, "mean_absolute_difference_in_changes_between_members_as_percent_of_their_mean_size": 31.4}, "r²SCAN-D4 against ωB97M-V": {"on_each_member's_sign": {"agree": 11, "disagree": 0}, "on_each_pair's_order": {"agree": 46, "disagree": 0, "too_close_to_tell": 9}, "mean_difference": -0.302, "mean_absolute_difference_as_percent_of_the_mean_size": 3.0, "mean_absolute_difference_in_changes_between_members_as_percent_of_their_mean_size": 20.7}, "B2GP-PLYP-D3(BJ) against ωB97M-V": {"on_each_member's_sign": {"agree": 11, "disagree": 0}, "on_each_pair's_order": {"agree": 46, "disagree": 0, "too_close_to_tell": 9}, "mean_difference": 0.0182, "mean_absolute_difference_as_percent_of_the_mean_size": 0.3, "mean_absolute_difference_in_changes_between_members_as_percent_of_their_mean_size": 14.3}, "CCSD(T) against ωB97M-V": {"on_each_member's_sign": {"agree": 11, "disagree": 0}, "on_each_pair's_order": {"agree": 48, "disagree": 0, "too_close_to_tell": 7}, "mean_difference": 0.225, "mean_absolute_difference_as_percent_of_the_mean_size": 2.2, "mean_absolute_difference_in_changes_between_members_as_percent_of_their_mean_size": 12.4}}}]}